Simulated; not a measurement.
{"formula": "CuI", "space_group": "F-43m", "property": "the elastic constants, and the bulk, shear and Young's moduli", "method": {"name": "small strains, starting from the crystal as relaxed in BEEF-vdW", "program": "VASP 6.6.1", "run_in": "BEEF-vdW", "as_run": ["VASP strained the relaxed crystal, in BEEF-vdW."], "in_general": "The cell is strained slightly along each independent direction, its atoms are relaxed, and the elastic constants are read from the stresses, in the ground state's own method and magnetic order. The moduli are Hill's means for a dense polycrystal at 0 K. They say how a perfect crystal gives at first, and nothing of when it yields or breaks. Our DFT code, VASP or ABINIT gives the forces and stresses, and our own scripts fit the constants to them. Outside our DFT code they also relax the atoms, and they correct VASP's stress for its cutoff."}, "notes": ["VASP strained the relaxed crystal, in BEEF-vdW."], "values": {"bulk_modulus_in_GPa": 33, "shear_modulus_in_GPa": 13, "Young's_modulus_in_GPa": 35}, "structure": {"cell": {"a": 6.166}, "sites": [["Cu", "4a", 0, 0, 0], ["I", "4c", 0.25, 0.25, 0.25]], "relaxed_in": "BEEF-vdW", "starting_structure": "a measured one from the Crystallography Open Database"}, "notes_on_the_results": {"notes": ["Elastic constants in GPa (atoms relaxed under strains of about 1%): C₁₁ = 42.6, C₁₂ = 27.5, C₄₄ = 19.2.", "A polycrystal, by Hill's mean: bulk modulus 32.5 GPa, shear modulus 13.2 GPa, Young's modulus 34.9 GPa, Poisson's ratio 0.32."]}, "run_times": {"this_calculation": ["The learned potential PET-OMat, finite-difference Hessian to precondition DFT's relaxation, 2 runs (2 atoms): 8 s each on 4 vCPUs (AMD EPYC).", "VASP, BEEF-vdW relaxation in a fixed cell for the elastic constants, 2 runs (2 atoms, 7×7×7 k-mesh, 3 steps): 43 to 62 s each on 16 vCPUs (AMD EPYC).", "Together these used 29 vCPU-minutes."]}}